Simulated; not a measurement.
{"formula": "Hf2I3Br3", "space_group": "P-62m", "property": "spin–orbit splittings at the band edges", "method": {"name": "r²SCAN with spin–orbit coupling", "program": "dft", "known_error": "In our tests on 11 semiconductors with no atom heavier than tellurium, r²SCAN's split-off energies were typically 5% under the measured ones (in Carrier and Wei, arXiv:cond-mat/0403409), while its gaps are usually too narrow, and its spin splittings have had only one test against measurement (Sakano et al., arXiv:1205.3005)."}, "notes": ["The bands, and so the gap, were made self-consistent with spin–orbit coupling, with no atom moved.", "Coordinates of k are in the reciprocal axes of the conventional cell."], "caution": "Some of these results are doubtful; see the notes after them.", "values": {"r²SCAN_gap_without_the_coupling_eV": 0.18, "r²SCAN_gap_with_the_coupling_eV": 0.17, "valence_top_at": "L", "conduction_bottom_at": "near k = (0.5, 0, 0.04)", "valence_spin_splitting_meV": 0, "valence_spin_splitting_coefficient_α_eV_Å": 0.07, "conduction_spin_splitting_meV": 7, "conduction_spin_splitting_coefficient_α_eV_Å": 0.09}, "structure": {"cell": {"a": 7.158, "c": 6.3}, "sites": [["Hf", "2e", 0, 0, 0.241], ["I", "3f", 0.3379, 0, 0], ["Br", "3g", 0.6993, 0, 0.5]], "relaxed_in": "r²SCAN+rVV10", "starting_structure": "a guess, made by putting other elements into another crystal's structure, and relaxing or resizing it with learned potentials"}, "ground_state": {"method": "r²SCAN+rVV10", "program": "dft", "energy_above_hull_meV_per_atom": 9, "magnetic_order": "none"}, "notes_on_the_results": {"notes": ["r²SCAN's gap with the coupling, 0.17 eV, is well under HSE06's with spin–orbit coupling, 0.60, which can make the spin splittings many times too large.", "Without the coupling, neither edge is a threefold level that lies clear of the other bands, so no split-off energy is given.", "Spins at the valence edge: the band's two branches lie within 1 meV of each other. Near L they part by 2αk, with a linear coefficient α of 0.07 eV Å along [0 0 1] and next to nothing across it. The spins keep mostly to one axis, along [2 1 0]. Their component along it makes up 94% of their squared length, with each direction of k weighted by its splitting squared. The points that are equivalent to it, or nearly, have other axes, and over them all the share is 47%. Rashba's pattern makes up 27% of the spins' squared length, with the same weights.", "Spins at the conduction edge: the band's two branches lie 7.2 meV apart. The edge lies 0.042 Å⁻¹ from M, where time reversal makes them meet, and 1.2 meV lower than the band there. Near M they part by 2αk, with a linear coefficient α of 0.09 eV Å along [0 0 1], 0.06 along [2 1 0], and next to nothing at right angles to both. The spins circle round the point at right angles to k, in Rashba's pattern. Their component along any one axis makes up at most 68% of their squared length, with each direction of k weighted by its splitting squared. The points that are equivalent to it, or nearly, have other axes, and over them all the share is 34%. Rashba's pattern makes up 97% of the spins' squared length, with the same weights.", "The remaining notes are on the crystal's structure and ground state.", "In r²SCAN+rVV10, a gap as narrow as this crystal's is often half the real one, or less."]}, "run_times": {"this_property": ["r²SCAN single point, 2 runs (8 atoms): 13 s (4×4×4 k-mesh) and 20 s (162 k-points) on 4 vCPUs (Intel Xeon).", "r²SCAN single point with band energies, 3 runs (8 atoms, 5×5×5 k-mesh): from 15 s (bands at 9 k-points) to 30 s (bands at 70 k-points) on 4 vCPUs (Intel Xeon), summing to 71 s.", "r²SCAN+SOC single point with band energies (8 atoms, 80 k-points, with a search for the band edges over many further k-points): 37 s on 16 vCPUs (Intel Xeon).", "Together these used 17 vCPU-minutes."]}}